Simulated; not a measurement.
{"material": "amorphous SiO₂/largely crystalline HfO₂ with an oxide layer of 50% C and 50% Ta", "family": "dipole layers between amorphous silica and largely crystalline hafnia", "design": {"dopant": "Ta", "codopant": "C", "share": 50}, "added_cations_1e14_per_cm2": {"C": 3.63, "Ta": 3.63}, "method": "Learned potentials made this structure. NEP89 quenched the two films, and PET-MAD relaxed them, and then, with every mass set to 25 u, melted the middle of the stack at 5000 K, held it at 3200 K for 4.5 ps, cooled it to 1400 K in 9 ps and then to 100 K, and relaxed it. r²SCAN at 500 eV (PAW, Γ point, dipole correction) then relaxed it for up to 12 steps, towards 0.12 eV/Å. Atoms tagged 0 stayed where the potentials put them, and those tagged 2 moved as one body. The undoped stacks' and crystalline oxides' values were calculated beforehand in the DFT code, with the same PAW files. A threshold shift is the vacuum step of a blank, which is the same stack with a layer of HfO₂, less this stack's. In trials with C alone, no chain of bonds joined the silica to the hafnia in 12 of 16 cells. The shift of such a cell is that of two separate faces with the oxide between them, and not of a bonded gate stack. About half of the carbon was free CO₂.", "check_against_measurements": "This method missed its check: for six elements, differences between mean shifts were 0.32 V off, where 0.25 was allowed and predicting no change gives 0.44. That supports a large change's direction, and not its size. The other quantities are unchecked.", "limits": "There is no silicon channel, gate metal or fixed charge, and the layer was put at the interface by hand. The potentials have no explicit long-range electrostatics. PET-MAD's energies favour large dipoles more than r²SCAN's do, so it probably exaggerates differences between layers. The slab's free faces can set its gap. The melt's height is fixed by an assumed volume for each oxide, which the added thickness mostly repeats.", "note": "This is one small glass. Its step scatters from glass to glass by 0.6 to 1.2 V, depending on the layer, so only the mean of many is a prediction. A state's shares are as the DFT code divides it among the atoms, and another division would give other shares.", "zero_of_the_shifts": "The blank only adds HfO₂ to HfO₂, which should shift nothing, yet its vacuum step lies 0.26 ± 0.05 V from that of the stack with no layer, for an unknown cause. So the zero of these shifts is unsure by about that much, and those from the blank were mostly more negative than the measured ones.", "threshold_shift_of_all_cells_V": {"mean": -0.28, "standard_error": 0.088, "cells": 122, "mean_from_the_stack_with_no_layer": -0.017}, "r2SCAN": {"vacuum_step_hafnia_less_silica_eV": -2.402, "slab_gap_eV": 3.492, "highest_filled_state_shares": {"O": 0.93, "Si": 0.01, "Hf": 0.0, "C": 0.04, "Ta": 0.02}, "lowest_empty_state_shares": {"O": 0.34, "Si": 0.0, "Hf": 0.07, "C": 0.01, "Ta": 0.58}, "threshold_shift_V": 1.014, "largest_force_left_eV_per_angstrom": 0.633, "dopants": {"C": {"effective_coordination_number": 2.15, "oxygen_bond_angstrom": 1.188, "share_of_its_oxygens_on_Si": 0.0, "share_of_its_oxygens_on_Hf": 0.22}, "Ta": {"effective_coordination_number": 4.93, "oxygen_bond_angstrom": 1.938, "share_of_its_oxygens_on_Si": 0.12, "share_of_its_oxygens_on_Hf": 0.53}}, "Si_O_Si_bridges": 47, "oxygens_on_one_Si": 2, "O_O_bonds": 0}, "structure_from_the_learned_potentials": {"cell_angstrom": [10.5, 10.5, 30.0], "elements": "O O O Si O O Si Si O O O O O O Si O O Si Si O O O Si O O Si Si Si Si O O O Si Si O O O O O O O O O Si O Si O O O O O O Si Si Si O Si O Si O Si O O Si O Si Si O O O O O O O Hf O O O Hf O O O Hf O O O O Hf Hf Hf O Hf Hf Hf O Hf Hf O Hf O Hf Hf O O O Hf Hf O O O O O Hf O O O Hf O O O Hf Hf O Hf O Hf Hf O O O O O O O O O Hf O O O O O O O C O O O O O O Ta O O C C Ta O O O Ta O C O O Ta O O O O", "tags": "00101011101100111000011000001111010101111000110011001100011111110000110021212221121112122211212111211121221221111212221222212111111222112222121211111111111111111111111111", "positions_angstrom": [[1.993, 1.491, 8.835], [4.124, 2.274, 7.438], [2.066, 8.772, 12.362], [9.264, 4.665, 5.914], [8.824, 8.621, 9.802], [5.684, 2.677, 5.407], [4.707, 10.216, 9.472], [3.731, 4.018, 11.165], [8.442, 0.267, 10.655], [8.797, 4.752, 7.468], [7.341, 8.564, 12.05], [0.861, 5.717, 9.631], [2.145, 7.383, 7.898], [10.11, 0.345, 8.59], [6.395, 5.412, 10.398], [9.953, 9.023, 12.19], [3.478, 3.582, 9.64], [0.971, 0.713, 7.828], [4.201, 2.12, 5.832], [4.209, 0.537, 5.47], [8.827, 8.846, 5.923], [3.968, 2.737, 12.12], [8.764, 10.135, 9.144], [0.707, 1.694, 6.545], [6.186, 9.282, 5.903], [2.077, 8.446, 6.666], [9.853, 7.606, 6.233], [4.667, 9.713, 6.291], [4.767, 1.36, 11.849], [4.676, 8.194, 12.029], [7.82, 5.308, 11.166], [6.579, 4.683, 8.959], [0.854, 7.152, 8.863], [8.721, 3.954, 11.266], [7.365, 2.613, 7.537], [5.119, 4.841, 11.215], [4.688, 10.034, 7.88], [3.402, 9.506, 10.152], [0.584, 6.627, 12.101], [0.911, 8.25, 10.061], [3.868, 0.164, 12.457], [10.065, 7.369, 7.86], [2.804, 2.816, 5.259], [7.881, 3.848, 8.455], [4.851, 1.183, 10.2], [7.23, 2.203, 13.486], [1.689, 9.894, 7.27], [1.978, 3.761, 7.536], [10.29, 4.206, 11.555], [6.121, 6.966, 10.191], [3.549, 8.567, 5.99], [7.71, 10.076, 7.927], [3.468, 9.262, 11.775], [0.92, 5.308, 11.225], [2.926, 2.761, 8.405], [8.186, 3.61, 5.241], [1.425, 3.113, 6.151], [5.993, 9.45, 10.059], [8.614, 9.246, 11.316], [9.4, 6.24, 15.929], [6.028, 8.251, 11.134], [7.976, 3.073, 12.359], [6.183, 1.296, 12.627], [0.736, 8.172, 11.678], [9.304, 6.249, 5.497], [7.235, 2.443, 5.915], [7.643, 9.903, 6.316], [7.726, 0.898, 5.625], [8.662, 3.298, 9.758], [2.409, 4.814, 11.637], [0.268, 4.088, 5.58], [0.856, 7.983, 5.682], [8.252, 4.862, 24.707], [9.359, 8.251, 20.987], [1.708, 3.109, 24.331], [8.483, 1.495, 14.263], [8.25, 1.363, 24.702], [0.236, 10.11, 22.945], [9.623, 8.36, 23.232], [1.636, 8.384, 20.934], [4.061, 1.362, 21.055], [0.234, 3.112, 22.944], [5.281, 8.362, 19.362], [9.173, 10.24, 19.292], [4.144, 10.084, 19.178], [2.959, 10.117, 22.748], [4.135, 8.338, 21.07], [1.708, 10.11, 24.333], [1.709, 6.609, 24.327], [6.959, 6.61, 24.335], [4.077, 4.872, 21.077], [2.686, 3.097, 20.667], [4.375, 8.362, 23.229], [2.696, 10.135, 20.64], [3.003, 8.362, 24.699], [7.815, 10.159, 20.748], [7.971, 6.59, 20.586], [6.78, 8.351, 20.791], [6.955, 3.109, 24.331], [1.536, 1.344, 20.897], [7.935, 3.108, 20.564], [0.174, 4.79, 19.407], [0.56, 1.361, 24.759], [8.214, 3.524, 16.587], [3.003, 4.859, 24.697], [9.622, 1.36, 23.232], [0.114, 1.404, 19.404], [5.811, 8.364, 24.759], [5.484, 3.109, 22.941], [5.079, 1.696, 17.247], [6.626, 3.018, 18.906], [9.895, 0.919, 17.242], [5.241, 1.404, 19.243], [2.961, 6.612, 22.743], [6.749, 1.349, 20.767], [5.487, 6.612, 22.945], [4.37, 1.359, 23.231], [0.562, 4.863, 24.757], [5.457, 4.55, 17.196], [8.21, 10.11, 22.748], [6.958, 10.11, 24.331], [9.62, 4.861, 23.232], [8.253, 8.36, 24.705], [5.269, 4.786, 19.201], [0.562, 8.358, 24.758], [2.726, 6.603, 20.648], [0.19, 8.4, 19.427], [6.796, 4.93, 20.592], [9.586, 8.479, 17.602], [9.316, 1.404, 21.098], [1.308, 3.068, 19.091], [8.209, 6.61, 22.749], [0.237, 6.61, 22.937], [5.81, 4.86, 24.756], [4.068, 3.146, 19.217], [7.24, 6.164, 15.781], [4.374, 4.86, 23.227], [5.809, 1.36, 24.758], [2.956, 3.106, 22.744], [3.001, 1.362, 24.707], [9.338, 4.914, 21.061], [8.206, 3.114, 22.747], [1.556, 4.856, 20.878], [5.489, 10.111, 22.939], [8.374, 5.802, 15.15], [1.22, 6.665, 19.161], [0.306, 3.018, 15.344], [9.166, 6.289, 18.893], [7.426, 1.08, 16.656], [4.702, 8.321, 17.105], [9.35, 3.125, 19.172], [8.202, 7.102, 17.261], [2.162, 6.406, 15.911], [3.191, 3.509, 15.19], [2.885, 2.389, 15.163], [1.543, 5.664, 16.529], [8.226, 10.186, 17.512], [7.409, 8.726, 16.576], [6.782, 6.917, 18.672], [6.319, 2.893, 14.683], [6.298, 2.984, 16.605], [1.239, 10.105, 19.101], [4.738, 8.607, 15.972], [0.926, 4.927, 17.191], [2.631, 1.26, 15.149], [9.353, 2.209, 15.841], [4.745, 8.871, 14.86], [4.182, 6.602, 19.163], [8.469, 5.226, 14.113], [6.709, 10.079, 18.831]]}, "structure_after_r2SCAN": {"cell_angstrom": [10.5, 10.5, 30.0], "elements": "O O O Si O O Si Si O O O O O O Si O O Si Si O O O Si O O Si Si Si Si O O O Si Si O O O O O O O O O Si O Si O O O O O O Si Si Si O Si O Si O Si O O Si O Si Si O O O O O O O Hf O O O Hf O O O Hf O O O O Hf Hf Hf O Hf Hf Hf O Hf Hf O Hf O Hf Hf O O O Hf Hf O O O O O Hf O O O Hf O O O Hf Hf O Hf O Hf Hf O O O O O O O O O Hf O O O O O O O C O O O O O O Ta O O C C Ta O O O Ta O C O O Ta O O O O", "tags": "00101011101100111000011000001111010101111000110011001100011111110000110021212221121112122211212111211121221221111212221222212111111222112222121211111111111111111111111111", "positions_angstrom": [[1.993, 1.491, 8.835], [4.124, 2.274, 7.438], [2.126, 8.632, 12.383], [9.264, 4.665, 5.914], [8.84, 8.642, 9.827], [5.684, 2.677, 5.407], [4.698, 10.165, 9.466], [3.744, 4.038, 11.152], [8.488, 0.303, 10.655], [8.797, 4.752, 7.468], [7.414, 8.662, 12.104], [0.855, 5.71, 9.62], [2.145, 7.383, 7.898], [10.11, 0.345, 8.59], [6.443, 5.413, 10.464], [10.031, 9.058, 12.192], [3.49, 3.591, 9.633], [0.971, 0.713, 7.828], [4.201, 2.12, 5.832], [4.209, 0.537, 5.47], [8.827, 8.846, 5.923], [4.023, 2.755, 12.096], [8.766, 10.145, 9.142], [0.707, 1.694, 6.545], [6.186, 9.282, 5.903], [2.077, 8.446, 6.666], [9.853, 7.606, 6.233], [4.667, 9.713, 6.291], [4.695, 1.328, 11.79], [4.768, 8.268, 12.113], [7.838, 5.195, 11.265], [6.619, 4.707, 9.013], [0.854, 7.152, 8.863], [8.768, 3.858, 11.239], [7.365, 2.613, 7.537], [5.11, 4.892, 11.214], [4.688, 10.034, 7.88], [3.437, 9.398, 10.165], [0.517, 6.588, 12.08], [0.927, 8.237, 10.07], [3.739, 0.188, 12.436], [10.065, 7.369, 7.86], [2.804, 2.816, 5.259], [7.881, 3.848, 8.455], [4.746, 1.148, 10.153], [7.321, 1.881, 13.269], [1.689, 9.894, 7.27], [1.978, 3.761, 7.536], [10.336, 4.126, 11.514], [6.261, 6.986, 10.321], [3.549, 8.567, 5.99], [7.71, 10.076, 7.927], [3.486, 9.226, 11.792], [0.916, 5.28, 11.204], [2.926, 2.761, 8.405], [8.186, 3.61, 5.241], [1.425, 3.113, 6.151], [6.015, 9.461, 10.075], [8.684, 9.301, 11.333], [9.761, 6.004, 15.684], [6.108, 8.308, 11.196], [8.034, 2.859, 12.235], [6.161, 1.11, 12.446], [0.763, 8.131, 11.68], [9.304, 6.249, 5.497], [7.235, 2.443, 5.915], [7.643, 9.903, 6.316], [7.726, 0.898, 5.625], [8.704, 3.276, 9.713], [2.418, 4.832, 11.628], [0.268, 4.088, 5.58], [0.856, 7.983, 5.682], [8.418, 4.37, 24.487], [9.541, 7.766, 20.749], [1.874, 2.617, 24.111], [8.562, 1.047, 13.93], [8.416, 0.871, 24.483], [0.403, 9.618, 22.726], [9.789, 7.868, 23.012], [1.815, 7.882, 20.711], [4.238, 0.875, 20.846], [0.401, 2.62, 22.724], [5.468, 7.872, 19.152], [9.367, 9.789, 19.058], [4.348, 9.603, 18.979], [3.126, 9.625, 22.528], [4.308, 7.851, 20.852], [1.875, 9.618, 24.114], [1.875, 6.117, 24.107], [7.126, 6.118, 24.115], [4.252, 4.386, 20.857], [2.878, 2.606, 20.442], [4.541, 7.87, 23.01], [2.884, 9.639, 20.419], [3.169, 7.87, 24.48], [8.018, 9.665, 20.519], [8.151, 6.098, 20.362], [6.959, 7.863, 20.583], [7.122, 2.618, 24.112], [1.718, 0.848, 20.676], [8.135, 2.615, 20.356], [0.359, 4.286, 19.189], [0.726, 0.869, 24.54], [8.494, 2.931, 16.407], [3.169, 4.368, 24.478], [9.789, 0.868, 23.012], [0.318, 0.905, 19.183], [5.978, 7.872, 24.54], [5.651, 2.617, 22.722], [5.344, 1.203, 17.067], [6.847, 2.533, 18.712], [10.073, 0.366, 16.958], [5.447, 0.918, 19.044], [3.127, 6.12, 22.524], [6.941, 0.85, 20.564], [5.653, 6.12, 22.725], [4.536, 0.868, 23.012], [0.728, 4.371, 24.537], [5.686, 4.081, 17.014], [8.377, 9.619, 22.529], [7.124, 9.618, 24.112], [9.787, 4.369, 23.012], [8.419, 7.868, 24.485], [5.464, 4.311, 19.0], [0.728, 7.866, 24.538], [2.902, 6.105, 20.418], [0.392, 7.901, 19.197], [6.985, 4.442, 20.39], [9.751, 7.98, 17.43], [9.507, 0.899, 20.888], [1.517, 2.57, 18.867], [8.375, 6.118, 22.529], [0.403, 6.118, 22.718], [5.977, 4.368, 24.537], [4.279, 2.655, 19.006], [7.674, 5.446, 15.607], [4.54, 4.368, 23.008], [5.975, 0.868, 24.538], [3.122, 2.614, 22.525], [3.168, 0.87, 24.488], [9.524, 4.426, 20.846], [8.373, 2.622, 22.528], [1.737, 4.362, 20.655], [5.655, 9.619, 22.719], [8.873, 5.29, 14.978], [1.409, 6.157, 18.919], [0.515, 2.37, 15.04], [9.334, 5.758, 18.663], [7.618, 0.522, 16.362], [4.861, 7.962, 16.853], [9.554, 2.615, 18.979], [8.383, 6.596, 17.035], [2.101, 5.303, 15.243], [3.398, 2.55, 15.355], [3.004, 1.481, 15.596], [1.491, 4.794, 16.064], [8.42, 9.671, 17.276], [7.592, 8.187, 16.348], [6.956, 6.428, 18.469], [6.508, 2.537, 14.554], [6.549, 2.524, 16.444], [1.437, 9.602, 18.885], [4.989, 8.608, 15.882], [0.91, 4.282, 16.947], [2.634, 0.405, 15.861], [9.526, 1.62, 15.523], [5.088, 9.223, 14.918], [4.37, 6.122, 18.945], [9.082, 4.634, 14.007], [6.914, 9.578, 18.61]]}, "run_times": ["melt and quench of 2 cells with the learned potential PET-MAD, 64 runs (170 atoms): 2,721 to 7,234 s each on 4 vCPUs (AMD EPYC, Intel Xeon).", "r²SCAN relaxation, 125 runs (170 atoms): 143 to 1,451 s each on 16 vCPUs (AMD EPYC, Intel Xeon).", "HSE06 single point, 4 runs (170 atoms): 526 to 774 s each on 16 vCPUs (AMD EPYC, Intel Xeon)."]}